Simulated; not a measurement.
{"formula": "In3AlN4", "space_group": "Cm", "property": "spin–orbit splittings at the band edges", "method": {"name": "r²SCAN with spin–orbit coupling", "program": "dft", "known_error": "In our tests on 11 semiconductors with no atom heavier than tellurium, r²SCAN's split-off energies were typically 5% under the measured ones (in Carrier and Wei, arXiv:cond-mat/0403409), while its gaps are usually too narrow, and its spin splittings have had only one test against measurement (Sakano et al., arXiv:1205.3005)."}, "notes": ["The bands, and so the gap, were made self-consistent with spin–orbit coupling, with no atom moved."], "caution": "Some of these results are doubtful; see the notes after them.", "values": {"r²SCAN_gap_without_the_coupling_eV": 0.73, "r²SCAN_gap_with_the_coupling_eV": 0.74, "valence_top_at": "Γ", "conduction_bottom_at": "Γ", "valence_spin_splitting_meV": 0, "valence_spin_splitting_coefficient_α_eV_Å": 0.06, "conduction_spin_splitting_meV": 0, "conduction_spin_splitting_coefficient_α_eV_Å": "under 0.05"}, "structure": {"cell": {"a": 12.596, "b": 3.421, "c": 5.952, "beta": 117.86}, "sites": [["In", "2a", 0, 0, 0], ["In", "2a", 0.2424, 0, 0.9055], ["In", "2a", 0.4867, 0, 0.4897], ["Al", "2a", 0.7442, 0, 0.4169], ["N", "2a", 0.1964, 0, 0.2227], ["N", "2a", 0.4326, 0, 0.0973], ["N", "2a", 0.6818, 0, 0.6555], ["N", "2a", 0.9157, 0, 0.5901]], "relaxed_in": "r²SCAN", "starting_structure": "an ordered model of a disordered alloy, made by putting other elements into a structure from the Materials Project or the Crystallography Open Database and relaxing it with the learned potential PET-OMat"}, "ground_state": {"method": "r²SCAN", "program": "dft", "energy_above_hull_meV_per_atom": 69, "magnetic_order": "none"}, "notes_on_the_results": {"notes": ["r²SCAN's gap with the coupling, 0.74 eV, is well under HSE06's with spin–orbit coupling, 1.42, which can make the spin splittings many times too large.", "Without the coupling, the valence edge at Γ has three levels within 197 meV. With it, the second pair of levels there lies 133 meV lower than the first, and the third 198 meV lower. The closest fit to one threefold level has a split-off energy of 19 meV. That doesn't count as a value, since unrelated levels can fit so small an energy by chance.", "Without the coupling, the conduction edge isn't a threefold level that lies clear of the other bands, so it gets no split-off energy.", "Spins at the valence edge: the band's two branches lie within 1 meV of each other. Near Γ they part by 2αk, with a linear coefficient α of 0.06 eV Å along [0 1 0] and next to nothing across it. The spins mix Rashba's pattern with Dresselhaus's. Their component along any one axis makes up at most 86% of their squared length, with each direction of k weighted by its splitting squared. By the same measure, Rashba's pattern makes up 71%.", "Spins at the conduction edge: the band's two branches lie within 1 meV of each other. Near Γ they have no splitting that is linear in k, or one with a coefficient under 0.05 eV Å.", "The remaining notes are on the crystal's structure and ground state.", "At its size, the gap in r²SCAN is typically 20 to 40% too narrow, by our tests, and can be under half the real one."]}, "run_times": {"this_property": ["r²SCAN+SOC single point with band energies (8 atoms, 135 k-points, with a search for the band edges over many further k-points): 16 s on 16 vCPUs (AMD EPYC)."]}}